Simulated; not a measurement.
{"film": "amorphous Ga₂O₃", "defect": "one added H", "method": "Plane-wave PAW DFT in VASP 6.6.1, with the potentials In_d, Ga_d_GW, Zn, O and H, at 450 eV, in a periodic amorphous cell of about 72 metal atoms, made self-consistent at the one k-point (¼, ¼, ¼). Each run begins with a rough one in PBEsol, which in a charged cell gives a BRMIX warning, as it starts from neutral atoms. Every run is a single point at a structure that r²SCAN relaxed in our DFT code, in a cell that a learned potential had quenched. A defect's structure is a minimum from a search about one site. It needn't be the lowest there, nor its charge the stable one. The cell has one defect for about 100 O, and a uniform background cancels any charge. Its O are matched to the perfect film's by the least movement, which also names any vacant site, and a distance from the defect is from the nearest of that site and its H. r²SCAN and LAK are meta-GGAs, and HSE06 is a screened hybrid. A shift is a core electron's binding energy, as XPS sees it, less its element's mean in the perfect cell. An initial-state shift has no hole, and is that of the depth of r²SCAN's 1s level, for the metals too. A shift with the hole comes from the cost in total energy of taking an electron from one atom's O 1s, In 3d, Ga 2p or Zn 2p shell and out of the cell, while the valence electrons relax, without spin, and the atoms and the other core electrons are held. That cost less the 1s level's depth is set against its mean over eight O, or two atoms of that metal, drawn at random from the perfect cell, and the difference is added to the initial-state shift. A defect's cell is aligned with the perfect one on the levels of the half of the atoms that lie furthest from the defect. The atoms described are any hydroxyl's O, the nearest metal to any H on metal and, where electrons are trapped, the nearby metal or pair of metals whose spheres gain most s electrons in r²SCAN. Beside an H, those must also match the metals that hold the electrons in our DFT code. If that leaves no O or no metal, the most changed one is added, which is that within 4 Å whose 1s level the defect moves most, up or down. In, Ga and Zn count as bonded to O within 2.65, 2.35 and 2.5 Å, and to H within 2.45, 2.2 and 2.25, and H to O within 1.3.", "film's_making": "The film is modelled by 8 cubic, periodic and stoichiometric cells of 180 atoms, with no surface and no hydrogen of their own. A learned potential cooled each from a melt, at 10 K/ps from 1,900 to 700 K, at no pressure. r²SCAN relaxed the cells to zero pressure, though a cube keeps a shear stress of about 1 GPa, and aged them: it put a vacancy (neutral, and +2) or a proton at each O, or a hydride beside each metal atom, relaxed, undid that and relaxed again, and kept any form that was over 0.04 eV lower with no O–O or metal–metal bond. A wider search can still find lower ones. A sputtered or ALD film isn't made so, and its structure may differ.", "known_errors": "An initial-state shift can have the wrong sign beside a defect: in our first 450 or so defects, r²SCAN's hole added 0.4 to 1.0 eV at a hydroxyl, and took 0.3 to 1.0 eV from a metal with trapped electrons, 0.2 ± 0.1 from a hydride's metal and 0.1 ± 0.2 from an O beside a vacancy. Beside a charged defect that was alone, with no free carriers, the shifts would be roughly 0.2 eV higher for each positive charge and lower for each negative one, which can be 100% of them, and that isn't added. The few drawn atoms leave the zero of the shifts with a hole unsure by about 0.04 eV, or 8% of a shift of 0.5 eV. In five defects' cells, a cutoff of 600 eV or four k-points moved r²SCAN's shifts by at most 0.01 eV, or 2% of their mean size. Between gases, such shifts were within about 5% of those of PySCF with all electrons, though each metal had only two or three gases. No larger cell was tried, and no second code has repeated a film.", "lab_check": "Against hydroxyls' measured O 1s shifts in eight crystalline hydroxides and oxyhydroxides, r²SCAN's were 14% (0.16 eV) off on average, mostly too small, which passes our bar of 25%. LAK's and HSE06's were 12% off. In amorphous InGaZnO₄, ZnGa₂O₄ and ZnAl₂O₄, seven separations of O 1s from a metal's line, less the same in that metal's own oxide, were 92% (0.23 eV) off in r²SCAN, which misses that bar, though the sources themselves scatter by 0.1 to 0.3 eV. The shifts of metal–metal bonds in GaSe and InSe had the right sign and were 33% too small, but are too few for a test. No shift at a vacancy or a hydride was checked.", "series": "XPS shifts: added H atoms in amorphous Ga₂O₃", "cell": {"name": "cell 4, site 168", "atoms_with_no_defect": "Ga72 O108", "side_Å": 12.82, "film's_density_g/cm³": 5.26}, "charge": "−1", "hydrogen_is": "a hydroxyl", "atoms_within_4_Å_of_the_defect_or_described_below,_by_their_numbers_in_this_cell,_xyz_in_Å": "H 180: 0.00 0.00 0.00; O 113: 0.63 0.27 0.69; O 73: -2.05 0.09 -0.54; Ga 36: 2.16 0.79 -0.34; Ga 48: 0.20 2.03 1.53; Ga 42: -2.22 0.00 1.31; O 94: 1.31 1.51 -1.80; O 99: -0.88 2.55 -0.03; O 101: 2.40 -1.09 -0.63; Ga 25: -1.63 1.81 -1.63; O 166: -1.31 1.13 2.41; O 168: 0.45 -2.92 -0.38; O 90: -1.95 -1.82 1.63; Ga 68: 2.01 -2.39 0.73; O 117: 1.81 2.67 0.43; O 141: -0.91 0.78 -3.04; Ga 33: -1.26 -3.00 0.30; O 103: 1.13 -1.99 2.47; O 167: 1.59 1.28 2.87; Ga 32: 0.73 3.30 -1.18; Ga 7: -3.19 -1.05 -1.47; Ga 47: 1.52 -0.47 3.44; O 173: -2.37 -2.70 -1.30; Ga 50: 0.95 1.14 -3.60; Ga 56: -1.10 4.78 -0.38", "about_this_form": ["A wider search in r²SCAN has since found a lower form at this site and charge.", "Its H is bonded as at charge +1, and metals nearby trap the two further electrons. Except in Ga-rich films with no In, such forms nearly always lie over their site's form at +1 in HSE06, even with the Fermi level at the conduction edge.", "The film doesn't go back once this defect is undone, so its changes include a lasting rearrangement."], "atoms": [{"line": "O 1s of atom 113", "is": "a hydroxyl's O", "neighbours_(and_how_many_O_each_metal_has)": "Ga at 1.92 Å (5 O), Ga at 1.99 Å (6 O); H at 0.972 Å", "from_the_defect_Å": 0.97, "in_the_perfect_film": "Ga at 1.88 Å (5 O), Ga at 1.92 Å (4 O), Ga at 1.99 Å (6 O)", "moved_from_there_Å": 0.23, "initial-state_shift_in_r²SCAN_eV": 0.32, "of_which_the_change_from_the_perfect_film_eV": 0.65, "shift_with_the_hole_eV": {"r²SCAN": 0.99, "LAK": 1.1, "HSE06": 0.98}}, {"line": "Ga 2p of atom 56", "is": "a metal with a share of the trapped electrons", "neighbours": "O at 1.92, 2.04 and 2.27 Å; nearest metal Ga at 2.49 Å", "from_the_defect_Å": 4.92, "in_the_perfect_film": "O at 1.88, 1.91, 1.94, 1.95 and 2.06 Å; nearest metal Ga at 2.71 Å", "moved_from_there_Å": 1.11, "s_electrons_gained_in_r²SCAN": 0.28, "initial-state_shift_in_r²SCAN_eV": -0.41, "of_which_the_change_from_the_perfect_film_eV": -0.51, "shift_with_the_hole_eV": {"r²SCAN": -0.94, "LAK": -0.96, "HSE06": -1.04}}], "other_atoms_within_4_Å": {"columns": "the atom (and its neighbours), its distance from the defect in Å, its initial-state shift in r²SCAN, and the change in that from the perfect film, in eV", "rows": ["O 73 (Ga3) 2.12 0.23 -0.20", "Ga 36 (5 O) 2.33 -0.12 -0.23", "Ga 48 (6 O) 2.55 -0.38 0.12", "Ga 42 (4 O) 2.58 0.50 0.29", "O 94 (Ga3) 2.69 -0.50 -0.58", "O 99 (Ga4) 2.70 -0.65 -0.68", "O 101 (Ga3) 2.71 -0.23 -0.21", "Ga 25 (5 O, was 4 O) 2.93 -0.38 -0.61", "O 166 (Ga3) 2.97 -0.06 0.30", "O 168 (Ga3) 2.98 0.05 0.08", "O 90 (Ga3) 3.13 0.44 0.06", "Ga 68 (5 O) 3.21 0.41 0.10", "O 117 (Ga4) 3.25 0.00 -0.30", "O 141 (Ga3) 3.27 -0.58 -0.61", "Ga 33 (4 O) 3.27 0.16 0.14", "O 103 (Ga3) 3.36 0.21 0.19", "O 167 (Ga3) 3.52 0.12 0.09", "Ga 32 (5 O) 3.58 -0.37 -0.59", "Ga 7 (4 O) 3.67 -0.10 -0.21", "Ga 47 (4 O) 3.79 0.15 -0.11", "O 173 (Ga4) 3.82 0.40 -0.01", "Ga 50 (5 O) 3.90 -0.45 -0.28"]}, "initial-state_shifts_in_r²SCAN_of_the_cell's_107_O_other_than_a_hydroxyl's": {"mean_change_from_the_perfect_film_of_the_12_within_4_Å_eV": -0.16, "greatest_eV": {"here": 1.18, "at_the_same_sites_in_the_perfect_film": 0.87}, "number_over_+0.8_eV": {"here": 1, "at_the_same_sites_in_the_perfect_film": 2}}, "rough_addition_to_the_shifts_beside_the_defect_if_it_were_alone,_with_no_background_or_free_carriers,_as_a_point_charge_in_the_film's_calculated_static_permittivity_eV": -0.24, "mean_seconds_for_one_hole_on_16_vCPUs,_with_the_last_two_starting_from_r²SCAN's_orbitals": {"the start in PBEsol": 204, "r²SCAN": 266, "LAK": 274, "HSE06": 2562}, "run_times": ["r²SCAN ground state, with core levels and field gradients, in VASP, 2 runs (180 to 181 atoms): 464 to 483 s each on 16 vCPUs (Intel Xeon).", "single points with a core hole in r²SCAN, then LAK, then HSE06, in VASP, 2 runs (181 atoms): 3,177 to 3,437 s each on 16 vCPUs (AMD EPYC).", "LAK ground state, with core levels and field gradients, in VASP (181 atoms): 805 s on 16 vCPUs (AMD EPYC).", "HSE06 ground state, with core levels and field gradients, in VASP (181 atoms): 2,521 s on 16 vCPUs (Intel Xeon)."]}